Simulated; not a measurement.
{"formula": "Pb2Zn3(PO4)2(TeO3)2", "space_group": "P2_1/c", "property": "electric field gradients and quadrupole couplings", "method": {"name": "r²SCAN", "program": "dft", "known_error": "In our tests on 74 crystals, 83 quadrupole couplings of various elements lay typically 10% from the measured ones, and within 25% four times in five, though small ones can be far off."}, "notes": ["The gradients are for atoms at rest. Vzz is the tensor's principal value of largest size. A coupling is the size of eQVzz/h, for the isotope's tabulated quadrupole moment Q (Stone, IAEA, INDC(NDS)-0833, 2021). A site's number counts its element's sites in the structure's order.", "Spin–orbit coupling is left out, which can move the gradients at and beside Pb and Te. In our tests it moved some heavy elements' by next to nothing, and Bi's in Bi₂Se₃ by over half.", "We haven't compared a gradient at Pb with measurement, so the known error doesn't cover it.", "The remaining notes are on the crystal's structure and ground state.", "The gap in r²SCAN is typically 20 to 30% too narrow, by our tests.", "With spin–orbit coupling a gap in r²SCAN is usually too narrow, so it needn't be nearer the real one than the gap without."], "caution": "Some of these results are doubtful; see the notes after them.", "values": {"sites": {"Pb": {"Vzz_1e21_V_per_m2": 7.92, "asymmetry": 0.83}, "Zn1": {"Vzz_1e21_V_per_m2": -11.6, "asymmetry": 0.88, "Vzz_axis": "towards a neighbouring O", "isotope": "67Zn", "quadrupole_coupling_size_MHz": 34.2, "highest_NQR_line_MHz": 9.21}, "Zn2": {"Vzz_1e21_V_per_m2": 2.88, "asymmetry": 0.74, "Vzz_axis": "at 81° to its shortest bond (to O)", "isotope": "67Zn", "quadrupole_coupling_size_MHz": 8.48, "highest_NQR_line_MHz": 2.34}, "P": {"Vzz_1e21_V_per_m2": 1.36, "asymmetry": 0.67}, "Te": {"Vzz_1e21_V_per_m2": -48.2, "asymmetry": 0.15}, "O1": {"Vzz_1e21_V_per_m2": 8.36, "asymmetry": 0.36, "isotope": "17O", "quadrupole_coupling_size_MHz": 5.17, "highest_NQR_line_MHz": 1.51}, "O2": {"Vzz_1e21_V_per_m2": 8.72, "asymmetry": 0.42, "isotope": "17O", "quadrupole_coupling_size_MHz": 5.4, "highest_NQR_line_MHz": 1.57}, "O3": {"Vzz_1e21_V_per_m2": 7.88, "asymmetry": 0.48, "isotope": "17O", "quadrupole_coupling_size_MHz": 4.88, "highest_NQR_line_MHz": 1.41}, "O4": {"Vzz_1e21_V_per_m2": 8.17, "asymmetry": 0.25, "isotope": "17O", "quadrupole_coupling_size_MHz": 5.06, "highest_NQR_line_MHz": 1.5}, "O5": {"Vzz_1e21_V_per_m2": 10.0, "asymmetry": 0.19, "isotope": "17O", "quadrupole_coupling_size_MHz": 6.21, "highest_NQR_line_MHz": 1.85}, "O6": {"Vzz_1e21_V_per_m2": 8.91, "asymmetry": 0.6, "isotope": "17O", "quadrupole_coupling_size_MHz": 5.52, "highest_NQR_line_MHz": 1.56}, "O7": {"Vzz_1e21_V_per_m2": 10.3, "asymmetry": 0.63, "isotope": "17O", "quadrupole_coupling_size_MHz": 6.37, "highest_NQR_line_MHz": 1.79}}}, "structure": {"cell": {"a": 5.272, "b": 7.886, "c": 15.246, "beta": 89.62}, "sites": [["Pb", "4e", 0.4996, 0.0545, 0.1969], ["Zn", "2a", 0, 0, 0], ["Zn", "4e", 0.0124, 0.1149, 0.6149], ["P", "4e", 0.0385, 0.2436, 0.8064], ["Te", "4e", 0.4892, 0.2219, 0.4872], ["O", "4e", 0.0911, 0.1037, 0.8741], ["O", "4e", 0.1539, 0.0869, 0.3379], ["O", "4e", 0.1906, 0.1985, 0.721], ["O", "4e", 0.2449, 0.7555, 0.7133], ["O", "4e", 0.2473, 0.736, 0.4311], ["O", "4e", 0.2913, 0.1122, 0.0491], ["O", "4e", 0.297, 0.0456, 0.5409]], "relaxed_in": "r²SCAN", "starting_structure": "a measured one from the Crystallography Open Database"}, "ground_state": {"method": "r²SCAN", "program": "dft", "energy_above_hull_meV_per_atom": 0, "magnetic_order": "none"}, "notes_on_the_results": {"notes": ["Where the asymmetry is near 1, Vzz's sign and axis say little.", "The remaining notes are on the crystal's structure and ground state.", "The ground state's band edges weren't searched for again with spin–orbit coupling, so its gap with that may be too wide."]}, "run_times": {"this_property": ["r²SCAN single point with electric field gradients (46 atoms, 64 k-points): 29 s on 16 vCPUs (AMD EPYC)."]}}